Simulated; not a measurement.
{"formula": "Sr2Pt4As3", "space_group": "I-4m2", "property": "relaxed structure and formation energy", "method": {"name": "r²SCAN", "program": "our DFT code", "known_error": "On compounds other than oxides and halides in our tests, it missed measured formation enthalpies by 0.06 eV per atom and volumes by 1.6% on average. Its competing phases and elements may have used any of our builds. Put on one zero, their energies agreed within 0.13 meV per atom in nine of ten, but about one magnetic run in fifty ended in another state."}, "notes": ["A learned potential took the relaxation's first steps, and DFT finished it. No distortion of lower symmetry was looked for, except any that an order of spins or orbitals brings, so the crystal may be unstable against one.", "The values with spin–orbit coupling rest on a further run, with no atom moved. All the others leave it out. In our tests on six compounds, our DFT code and VASP differed by 0.01 eV per atom on average in the coupling's effect on the formation energy.", "The hull is built from a list of measured and predicted phases of these elements, in the same method. Most of those were relaxed by a learned potential and then loosely by DFT, which in a few left the potential's cell as it was.", "In our tests the cohesive energies of 22 transition metals missed by 0.4 eV per atom on average, and a compound carries its elements' errors in proportion.", "The states at the Fermi level are averaged over about 0.1 eV.", "A label such as Pt1 counts that element's sites, in the structure's order.", "The formation energy is relative to fcc Sr (ferromagnetic in r²SCAN, unlike the real metal; the moments lower that metal by about 8 meV per Sr atom), fcc Pt and black As (not its usual form).", "Our list of phases has no other structure of this formula, so none was compared."], "values": {"formation_energy_eV_per_atom": -0.906, "energy_above_hull_meV_per_atom": 24, "cohesive_energy_eV_per_atom": 4.79, "band_gap_eV": 0.0, "states_at_fermi_level_per_eV_per_atom": 0.54, "unenhanced_sommerfeld_coefficient_mJ_per_K2_per_mol_of_atoms": 1.26, "density_g_per_cm3": 10.53, "volume_Å3_per_atom": 20.68, "magnetic_order": "none", "formation_energy_with_spin_orbit_eV_per_atom": -0.87, "band_gap_with_spin_orbit_eV": 0.0, "states_at_fermi_level_with_spin_orbit_per_eV_per_atom": 0.52, "dimensions_of_bonding": 3, "is_polar": false, "nearest_neighbours_Å": {"Pt–As": 2.42, "Sr–As": 3.25}, "neighbours": {"Sr": "6 As at 3.25 Å and 8 Pt (4 at 3.31 and 4 at 3.36 Å) [SrAs₆ trigonal prism]", "Pt1": "3 As (1 at 2.42 and 2 at 2.44 Å) [PtAs₃ trigonal plane]", "Pt2": "4 As at 2.60 Å, 4 Pt at 3.05 Å and 4 Sr at 3.36 Å", "As1": "4 Pt at 2.44 Å and 4 Sr at 3.25 Å [distorted AsPt₄Sr₄ triangular dodecahedron]", "As2": "5 Pt (1 at 2.42 and 4 at 2.60 Å) and 4 Sr at 3.25 Å"}, "lowest_mixture_of_other_formulas": [{"formula": "SrPtAs", "space_group": "I4_1md", "share_of_atoms": 0.444, "formation_energy_eV_per_atom": -1.164, "structure_is_from": "Alexandria"}, {"formula": "SrPt4As6", "space_group": "C2/c", "share_of_atoms": 0.296, "formation_energy_eV_per_atom": -0.769, "structure_is_from": "the Materials Project"}, {"formula": "Sr2Pt8As", "space_group": "Amm2", "share_of_atoms": 0.259, "formation_energy_eV_per_atom": -0.712, "structure_is_by_analogy": true}], "energy_above_that_mixture_meV_per_atom": 24}, "structure": {"cell": {"a": 4.307, "c": 20.065}, "sites": [["Sr", "4e", 0, 0, 0.1287], ["Pt", "4e", 0, 0, 0.3067], ["Pt", "4f", 0, 0.5, 0.5001], ["As", "2c", 0, 0.5, 0.25], ["As", "4e", 0, 0, 0.4274]], "relaxed_in": "r²SCAN", "before_relaxation": {"source": "a calculated one, made by putting other elements into a structure from the Materials Project or the Crystallography Open Database and relaxing it with the learned potential PET-OMat", "space_group": "I-4m2", "cell": {"a": 4.327, "c": 20.346}, "sites": [["Sr", "4e", 0, 0, 0.1303], ["Pt", "4e", 0, 0, 0.3074], ["Pt", "4f", 0, 0.5, 0.5009], ["As", "2c", 0, 0.5, 0.25], ["As", "4e", 0, 0, 0.4275]]}}, "notes_on_the_results": {"notes": ["Through its 6 As, Sr shares faces with 2 Sr, edges with 2 Sr and 9 Pt, and corners with 8 Sr (Sr–As–Sr 124 to 139°) and 10 Pt. Through its 3 As, Pt1 shares edges with 5 Sr, and corners with 2 Sr and 10 Pt (Pt–As–Pt 103 to 124°). Through its 4 As, Pt2 shares edges with 4 Sr and 6 Pt, and corners with 8 Sr and 4 Pt (Pt–As–Pt 124°).", "No lower state came from starting with parallel or opposed spins."]}, "run_times": {"relaxation_and_ground_state": ["Our DFT code, r²SCAN single point, 9 runs: from 11 s (9 atoms, 200 k-points, light settings) to 48 s (18 atoms, 100 k-points, spin-polarised, light settings) on 4 vCPUs (AMD EPYC), summing to 3.3 min.", "Our DFT code, r²SCAN single point, 2 runs (18 atoms, 100 k-points, spin-polarised, light settings): 19 to 31 s each on 16 vCPUs (AMD EPYC).", "Our DFT code, r²SCAN relaxation, 2 runs (9 atoms): 15 s (243 k-points, 6 steps) and 18 s (512 k-points, 4 steps) on 16 vCPUs (AMD EPYC).", "Our DFT code, r²SCAN single point with band energies (9 atoms, 243 k-points, bands at 127 k-points): 17 s on 16 vCPUs (AMD EPYC).", "Our DFT code, r²SCAN single point with density of states (9 atoms, 147 k-points, 1,176-point k-mesh for the density of states): 26 s on 4 vCPUs (AMD EPYC).", "Our DFT code, r²SCAN+SOC single point with density of states (9 atoms, 147 k-points, 1,176-point k-mesh for the density of states): 39 s on 16 vCPUs (AMD EPYC).", "Together these used 52 vCPU-minutes."]}}